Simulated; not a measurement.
{"formula": "NdPtSi", "space_group": "I4_1md", "property": "optical response and colour of a metal", "method": {"name": "r²SCAN", "program": "our DFT code", "known_error": "In our tests on 21 metals, its reflectance near 633 nm missed the measured one by 4 percentage points in the median, but by 19 to 28 in copper, TiN and AuAl₂, and in an earlier test by 38 in VN."}, "notes": ["The spectrum is that of independent particles, without local fields or spin–orbit coupling. The free electrons' damping isn't calculated, but taken as 0.1 eV. The transitions between bands are smeared by 0.1 eV, and their lifetimes, which would smooth peaks and dips, are left out.", "A reflectance is a flat surface's at normal incidence, and the colour is that of its mirror reflection in daylight. They and ε are means over polarisations. The film is free-standing and has that mean ε, and the sunlight is AM1.5G. The sphere is far smaller than the wavelength, and a value for a range is a mean over photon energy.", "The 4f electrons of Nd are held in the core, so every transition from or to them is missing.", "The lowest plasmon is taken as the first energy at which ε₁ rises through zero with an ε₂ under 2, or under 5 if that zero is sharp. The strongest peak of energy loss can lie far higher. Over 8 eV ε₁ often grazes zero, so the plasmon can be many eV wide, and another zero could have counted. Its energy hasn't been tested against measurement.", "The remaining notes are on the crystal's structure and ground state.", "Nd is calculated as trivalent, with its 4f electrons held in the core, so their moment and levels are left out. Its PAW file is pslibrary's, regenerated with an added f projector that was set by agreement with VASP.", "The ground state's values with spin–orbit coupling are our DFT code's without it, plus the changes that VASP finds in r²SCAN, since our DFT code can't add it with our PAW files that hold 4f electrons in the core."], "structure": {"cell": {"a": 4.218, "c": 14.387}, "sites": [["Nd", "4a", 0, 0, 0], ["Pt", "4a", 0, 0, 0.4119], ["Si", "4a", 0, 0, 0.5804]], "relaxed_in": "r²SCAN", "starting_structure": "a calculated one from the Materials Project"}, "values": {"unscreened_plasma_energy_of_free_electrons_eV": 3.6, "least_unscreened_plasma_energy_over_polarisations_eV": 3.43, "polarisation_of_plasmon_and_onset": "none, as they are those of the mean ε", "lowest_plasmon_eV": 14.52, "interband_onset_eV": null, "reflectance_percent": {"450 nm": 34, "550 nm": 49, "633 nm": 54, "650 nm": 54}, "permittivity_at_633_nm": {"ε1": -4.0, "ε2": 13}, "interband_ε2": {"0.5 eV": 57, "0.75 eV": 51, "1 eV": 38, "1.25 eV": 22, "1.5 eV": 21, "2 eV": 13, "3 eV": 7.7, "5 eV": 9.2}, "plasmonic_quality_−ε1/ε2_at_633_nm": 0.31, "colour_CIELAB": {"L*": 75, "a*": 1, "b*": 16, "C*": 16}, "sunlight_absorbed_by_an_opaque_piece_percent": 45, "daylight_through_a_10_nm_film_percent": 43, "width_of_hyperbolic_range_eV": 0.0, "absorption_of_a_small_sphere_in_water_um2_per_um3": {"400 to 700 nm": 25, "700 to 1350 nm": 6.4}, "mean_interband_ε2_from_800_to_2500_nm": 37}, "ground_state": {"method": "r²SCAN", "program": "our DFT code", "energy_above_hull_meV_per_atom": 0, "magnetic_order_without_4f_moments": "none"}, "notes_on_the_results": {"notes": ["The free electrons' plasma energy is 3.60 eV (3.7 across c and 3.4 along c). The mean ε₁ first rises through zero at 2.55 eV, but with an ε₂ of 6.3 that is too damped to count as a plasmon. The lowest zero that is sharp, or has little loss, is the plasmon at 14.52 eV.", "Up to 8 eV, the mean ε₂ of the transitions between bands has a local peak of 9.9 at 4.2 eV. It is already over 1 at 0.3 eV, the lowest energy that is looked at, so no onset is given. A clear window, in which it stays under 1 just above the plasmon, is looked for only where the plasmon lies under 5 eV.", "At 633 nm, depending on the polarisation, it reflects 51% across c and 59% along c, a contrast of 8 points.", "Between 0.5 and 5 eV, a small sphere of it in water absorbs with its most prominent peak at 2.66 eV, where its cross-section for each volume is 33 μm² per μm³ and ε is −3.5 + 4.8i for the polarisation that absorbs most. By 5 eV that cross-section has risen further, to 50. The sphere's plasmon needs ε₁ near −3.5 and a small ε₂.", "From 2.30 eV to 2.96 eV, ε₁ is negative for one polarisation and positive for another, and that is the widest of several such stretches. But to count as hyperbolic it has to be larger in size than ε₂ in both, and no such range is 0.05 eV wide. Within that stretch it comes nearest at 2.69 eV, where ε is 4.0 + 6.3i across c and −3.0 + 4.7i along c."]}, "run_times": {"this_property": ["Our DFT code, r²SCAN single point with independent-particle optics (6 atoms, 512 k-points, 57 empty bands): 7.9 min on 4 vCPUs (AMD EPYC)."]}}